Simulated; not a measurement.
{"material": "C2/c Pd₅B₂(100) on I4/mmm TiAl₃(112)", "family": "joints between two conductors", "design": {"substrate": "TiAl3", "film": "Pd5B2", "fit": 1}, "method": "One abrupt interface between two stoichiometric slabs in vacuum, at 0 K, with the film strained to the substrate. Indices are on the axes of each space group's standard setting. Each crystal was relaxed beforehand in r²SCAN+rVV10 in VASP. The learned potential PET-MAD ranked its faces and endings, and with D3 chose the arrangement, and but for magnetic metals and some other magnets set the film's thinning and inner displacements and each slab's far face, which DFT holds as they are. r²SCAN+rVV10 in our DFT code (PAW, 480 eV, dipole correction) relaxed up to 6 Å on each side of the interface, and the same atoms of each slab alone, for up to three pairs of endings. The values are those of the pair with the highest work of separation less the cost of its two cuts, which is the potential's less what the bare slabs gain in DFT.", "check_against_measurements": {"summary": "The works were compared with published values for 30 pairs. The 6 pairs of solid elements, whose values rest on estimated surface energies, were 0.27 J/m² off (root mean square), but the 24 of a metal on a carbide, nitride or boride, mostly measured as liquid drops and then raised by 28% (the median by which the solid metals' calculated surface energies exceed their liquids' measured surface tensions), were 1.3 J/m² too high on average, and their differences hardly beat predicting none (1.15 against 1.26 J/m²). The work functions of 41 faces, nearly all of elements, were 0.31 eV off, and 0.11 eV too low on average. Works between other compounds, and the distance, are unchecked. About a fifth of the library was added after this comparison: most of its magnets, ordered alloys and semimetals, every crystal of over 24 atoms, and those with Pr, Nd or a noble gas.", "properties": {"work of separation": {"bar": "missed, with an error in a change of 1.18 J/m², against a bar of 0.45 and 1.44 for predicting no change", "least_change_taken_as_resolved": "1.45 J/m²"}, "contact potential": {"bar": "missed, with an error in a change of 0.41 eV, against a bar of 0.30 and 0.82 for predicting no change", "least_change_taken_as_resolved": "0.45 eV"}}}, "warnings": ["Nothing tests how far the two crystals would react in time, or whether this interface could be grown. Other faces, endings or oxygen contents can give very different values."], "substrate": {"formula": "TiAl3", "space_group": "I4/mmm", "lattice_lengths_A": [3.816, 3.816, 8.548], "face": "(112)", "cells_in_the_ending": 1, "outer_planes_before_relaxing": "TiAl₃, TiAl₃ at 2.3 Å", "on_the_relaxed_bare_face": "each element's outermost atom lies at a depth of 0.0 Å for Al and 0.2 Å for Ti", "bare_work_function_eV": 4.22}, "film": {"formula": "Pd5B2", "space_group": "C2/c", "lattice_lengths_A": [12.818, 4.963, 5.477], "face": "(100)", "cells_in_the_ending": 1, "outer_planes_before_relaxing": "Pd₂, Pd₂B₂ at 1.3 Å, Pd₂ at 2.7 Å", "on_the_relaxed_bare_face": "each element's outermost atom lies at a depth of 0.0 Å for Pd and 1.3 Å for B", "note": "The lattice lengths are the unstrained crystal's, and the bare levels the strained film's.", "bare_work_function_eV": 4.45}, "fit": "1 cell of Pd₅B₂(100) on 1 of TiAl₃(112), with [010] along [11-1], in 27.3 Å² and 52 atoms; the film is strained by +1.8% and −1.5% in the plane and +0.0% along its normal", "values": {"work_of_separation_J_per_m2": 3.75, "shortest_distance_across_A": 2.38, "contact_potential_eV": 0.23}, "standard_errors": {}, "definitions": {"work_of_separation_J_per_m2": "The energy to part the interface into two relaxed slabs, with the film still strained.", "shortest_distance_across_A": "The shortest distance between an atom of the substrate and one of the film.", "contact_potential_eV": "The film's work function less the substrate's, on the bare faces that join."}, "search": ["the learned potential PET-MAD, with D3's dispersion, relaxed 30 placings of 3 pairs of endings, and has a work of separation of 3.96 J/m² for this one", "TiAl₃ ends, before relaxing and in one cell of its face, in TiAl₃, TiAl₃ at 2.3 Å", "Pd₅B₂ ends, before relaxing and in one cell of its face, in Pd₂, Pd₂B₂ at 1.3 Å, Pd₂ at 2.7 Å"], "other_endings": ["in the same DFT with Pd₅B₂ ending in Pd₂, Pd₂B₂ at 1.4 Å, Pd₂ at 2.7 Å, which ranks 0.17 J/m² behind: contact potential +0.03 eV and work of separation 3.64 J/m², with a bare work function of 4.25 eV for Pd₅B₂ and Pd–Al nearest across (its joined cell's furthest atom, of Pd, moved 0.43 Å)", "in the same DFT with Pd₅B₂ ending in Pd₂B₂, Pd₂ at 1.5 Å, Pd₂ at 2.4 Å, which ranks 0.29 J/m² behind: contact potential +0.62 eV and work of separation 3.50 J/m², with a bare work function of 4.84 eV for Pd₅B₂ and B–Al nearest across (its joined cell's furthest atom, of B, moved 0.36 Å)"], "bonding": "shortest distance across 2.38 Å (Pd–Al, the film's atom first); contacts within 1.17 times their covalent radii and 0.7 Å of both atoms' shortest: Pd–Al 25.7 per nm² at 2.38–3.03 Å, Pd–Ti 11.0 per nm² at 2.74–3.11 Å", "structure": {"cell_A": [[5.054, 0.0, 0.0], [0.0, 5.396, 0.0], [0.0, 0.0, 38.4]], "symbols": "Ti Al Al Al Ti Al Al Al Ti Al Al Al Ti Al Al Al Ti Al Al Al Ti Al Al Al Pd Pd B B Pd Pd Pd Pd B B Pd Pd Pd Pd Pd Pd B B Pd Pd Pd Pd B B Pd Pd Pd Pd", "substrate_atoms": 24, "positions_from_the_learned_potential_A": [[2.91, 2.7, 7.08], [2.72, 0.0, 6.98], [0.32, 1.39, 7.03], [0.32, 4.01, 7.03], [4.33, 0.0, 9.27], [4.36, 2.7, 9.34], [1.81, 4.05, 9.3], [1.81, 1.35, 9.3], [0.73, 2.7, 11.58], [0.73, 5.4, 11.58], [3.26, 1.35, 11.58], [3.26, 4.05, 11.58], [2.17, -0.0, 13.86], [2.17, 2.7, 13.86], [4.7, 4.05, 13.86], [4.7, 1.35, 13.86], [3.64, 2.69, 16.14], [3.65, 5.39, 16.1], [1.1, 1.36, 16.16], [1.07, 4.05, 16.13], [0.02, 0.04, 18.49], [4.95, 2.75, 18.57], [2.52, 3.97, 18.25], [2.63, 1.29, 18.33], [0.0, 1.89, 31.42], [3.94, 4.59, 31.42], [0.73, 0.01, 30.97], [3.21, 2.71, 30.96], [1.57, 3.74, 30.13], [2.37, 1.04, 30.13], [4.91, 0.28, 28.99], [4.09, 2.98, 28.99], [0.49, 4.13, 27.71], [3.45, 1.43, 27.7], [1.49, 2.24, 27.59], [2.46, 4.94, 27.6], [4.15, 3.03, 26.33], [4.85, 0.33, 26.33], [2.42, 1.07, 25.28], [1.53, 3.76, 25.28], [3.44, 4.64, 24.86], [0.51, 1.94, 24.87], [4.32, 3.23, 23.58], [4.69, 0.54, 23.57], [2.16, 4.87, 22.91], [1.81, 2.16, 22.87], [3.08, 3.47, 21.64], [0.9, 0.77, 21.6], [4.17, 1.71, 20.95], [4.9, 4.39, 21.02], [1.65, 2.49, 20.24], [2.38, 5.19, 20.29]], "relaxed_positions_A": [[2.91, 2.7, 7.08], [2.72, 0.0, 6.98], [0.32, 1.39, 7.03], [0.32, 4.01, 7.03], [4.33, 0.0, 9.27], [4.36, 2.7, 9.34], [1.81, 4.05, 9.3], [1.81, 1.35, 9.3], [0.73, 2.7, 11.58], [0.73, 5.4, 11.58], [3.26, 1.35, 11.58], [3.26, 4.05, 11.58], [2.17, 0.0, 13.86], [2.17, 2.7, 13.86], [4.7, 4.05, 13.86], [4.7, 1.35, 13.86], [3.63, 2.68, 16.15], [3.66, 5.38, 16.13], [1.09, 1.35, 16.17], [1.08, 4.05, 16.13], [0.01, 0.03, 18.57], [4.98, 2.73, 18.56], [2.53, 3.96, 18.27], [2.62, 1.3, 18.33], [-0.0, 1.92, 31.47], [3.93, 4.62, 31.47], [0.72, 0.05, 31.01], [3.2, 2.74, 31.01], [1.56, 3.77, 30.18], [2.37, 1.07, 30.18], [4.9, 0.31, 29.04], [4.08, 3.01, 29.04], [0.48, 4.16, 27.75], [3.45, 1.47, 27.74], [1.48, 2.27, 27.64], [2.45, 4.97, 27.64], [4.15, 3.06, 26.37], [4.84, 0.36, 26.37], [2.41, 1.11, 25.31], [1.52, 3.81, 25.31], [3.43, 4.67, 24.9], [0.51, 1.97, 24.9], [4.27, 3.22, 23.63], [4.72, 0.53, 23.62], [2.19, 4.91, 22.92], [1.76, 2.22, 22.9], [3.09, 3.48, 21.67], [0.91, 0.78, 21.64], [4.19, 1.72, 21.02], [4.93, 4.39, 21.1], [1.67, 2.49, 20.25], [2.4, 5.2, 20.3]], "largest_force_eV_per_A": 0.019}, "run_times": ["structure search with the learned potential PET-MAD and D3 (52 atoms): 93 s on 16 vCPUs (Intel Xeon).", "r²SCAN+rVV10 relaxation of a slab in our DFT code, 7 runs (24 to 52 atoms): 34 to 135 s each on 16 vCPUs (Intel Xeon).", "r²SCAN+rVV10 single point of a slab in our DFT code, 7 runs (24 to 52 atoms): 18 to 89 s each on 16 vCPUs (Intel Xeon)."]}